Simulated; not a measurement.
{"formula": "La2RhIr3P4", "space_group": "P-4m2", "property": "magnetic ground state among collinear orders", "method": {"name": "r²SCAN", "program": "dft", "known_error": "On metals with no moment on V to Ni or in an f shell in our tests, it told rightly whether a magnet has a net moment or is an antiferromagnet in 4 of 7, gave moments to 7 of 18 that have no magnetic order, and made weak magnets' moments several times too large. Its competing phases and elements may have used any of our builds. Put on one zero, their energies agreed within 0.13 meV per atom in nine of ten, but about one magnetic run in fifty ended in another state."}, "notes": ["The moments are spins alone, and a site's is that within a sphere whose radius is about 0.4 of its atom's shortest bond.", "A label such as Ir1 counts that element's sites, in the structure's order.", "The values with spin–orbit coupling rest on a further run, with no atom moved and the spins started along c. All the others leave it out.", "The polarisation is averaged over about 0.1 eV."], "caution": "Some of these results are doubtful; see the notes after them.", "values": {"magnetic_order": "ferromagnetic", "kind_of_order_is_decided_in_this_method": false, "net_moment_μB_per_formula_unit": 0.28, "magnetisation_T": 0.019, "site_moments_μB": {"Rh": 0.17, "Ir1": 0.1}, "spin_polarisation_at_fermi_level_percent": 14, "with_spin_orbit": {"sizes_of_spin_moments_μB": {"Rh": 0.11}, "net_spin_moment_μB_per_formula_unit": 0.19}, "without_it_on_the_same_k_points": {"sizes_of_spin_moments_μB": {"Rh": 0.16}, "net_spin_moment_μB_per_formula_unit": 0.25}, "list_of_orders": [{"order": "spins opposed in none of the Rh–Rh pairs at 4.22 Å and all at 9.58 Å", "energy_meV_per_magnetic_atom": -0.2}, {"order": "spins opposed in all of the Rh–Rh pairs at 4.22 Å and all at 9.58 Å", "energy_meV_per_magnetic_atom": -0.1}, {"order": "parallel spins", "energy_meV_per_magnetic_atom": 0}, {"order": "spins opposed in all of the Rh–Rh pairs at 4.22 Å and none at 9.58 Å", "energy_meV_per_magnetic_atom": 0.3}]}, "structure": {"cell": {"a": 4.219, "c": 9.583}, "sites": [["La", "2g", 0, 0.5, 0.2577], ["Rh", "1a", 0, 0, 0], ["Ir", "1b", 0.5, 0.5, 0], ["Ir", "2g", 0, 0.5, 0.6103], ["P", "1c", 0.5, 0.5, 0.5], ["P", "1d", 0, 0, 0.5], ["P", "2g", 0, 0.5, 0.8633]], "relaxed_in": "r²SCAN", "starting_structure": "a calculated one from the Alexandria database"}, "ground_state": {"method": "r²SCAN", "program": "dft", "energy_above_hull_meV_per_atom": 8}, "notes_on_the_results": {"notes": ["By their coarse meshes of k-points, the list's energies can be several meV off.", "The magnetic order is undecided, since the lowest states are too close to rank with confidence. The values are for one of them. DFT often gives a metal weak moments that the real one lacks, so this one's may not be real.", "This is the lowest state found from seven collinear starts. The list's distances and energies, per magnetic atom, are from rougher runs with fewer k-points, on the structure relaxed from parallel spins. With the full k-points, and relaxed only where that promised a gain, the best other state lies 0.2 meV per magnetic atom higher. The list leaves out the state without moments, which lies at +1.6. The atoms that count as magnetic here are all of the Rh and 1/3 of the Ir."]}}